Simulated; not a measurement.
{"reaction": "GeBr4 + H2O → GeBr3(OH) + HBr", "what": "Exchange of Br in germanium tetrabromide with H2O, in the gas", "ligands": {"OH": "hydroxo"}, "about": "Each species is calculated as one uncharged molecule in vacuum, in its lowest form found, whatever its form in a real solid, liquid or vapour. Molecules are chosen to fill series, and some have never been made.", "series": ["Exchange of Br in MBr4 with H2O, in the gas", "Exchange of X in GeX4 with H2O, in the gas", "Exchange of Br in GeBr4 with a co-reactant, in the gas"], "method": {"program": "The DFT code, in Gaussian basis sets, with all electrons and scalar relativity (X2C).", "structures": "Shapes, conformers and spins were searched with the learned potential OrbMol-v2. The lowest few of each spin were then relaxed in PBE0-D3(BJ), which also gave the harmonic vibrations. That used x2c-TZVPPall on C and H, and the energies' basis on other atoms.", "energies": "Single points on those structures, each with a search for lower electronic states, in x2c-TZVPPall (quadruple zeta from K on) with added diffuse functions, and with no counterpoise correction. Open shells are unrestricted, and so is a singlet where that lowers it. Each species has the spin that is lowest in ωB97M-V, which is the main method. ωB97M(2) is a double hybrid.", "CCSD(T)": "On restricted Hartree–Fock orbitals, in x2c-TZVPPall, plus MP2's change on going to x2c-QZVPPall with added diffuse functions. Hf to Hg instead have cc-pwCVTZ-PP and cc-pwCVQZ-PP, with core potentials. The valence is correlated, with any shells just under it, and the rest is frozen. It isn't extrapolated to a complete basis.", "thermal_terms": "An ideal gas at 1 bar, of rigid rotors with PBE0-D3(BJ)'s unscaled harmonic vibrations. The entropy of modes under about 100 cm⁻¹ is damped by Grimme's formula. Only one conformer counts, so entropies and free energies of floppy molecules are rough. All the methods share these terms, and the spin–orbit shift.", "charges_and_bond_orders": "Intrinsic charges and spin populations come from the DFT code's own form of intrinsic atomic orbitals, and bond orders are Wiberg–Mayer indices in similar orbitals.", "spin_orbit_coupling": "Only degenerate radicals' first-order lowering is counted, from their PBE0 orbitals, or for a free atom from the DFT code's built-in PBE atom."}, "check_against_measurements": "This reaction counts as unchecked, as the check had too few cases like it. On 30 measured exchange enthalpies (nearly all the mean, per ligand, of replacing all of a centre's halides, methyls or hydrides with HF or water), ωB97M-V is off by a mean of 5 kJ/mol (11%), and passes the marks that were set beforehand.", "check_of_the_search": "Of 139 random reactions that were searched again, with 2.5 times the effort and other random starts, 0 of 263 species and 2 of 32 saddles came out over 4 kJ/mol lower. The largest fall in a barrier was 41 kJ/mol (13%). The reaction enthalpies moved by a mean of 0.1 kJ/mol (0.04%). That leaves out 1 whose repeat hadn't ended.", "products_less_reactants": {"enthalpy_at_298_K_kJ_per_mol": {"ωB97M-V": 35.1, "PBE0-D3(BJ)": 42.4, "r²SCAN-D4": 33.4, "ωB97M(2)": 35.3, "CCSD(T)": 35.2}, "agreement": "The 5 values agree on its sign. They span 9 kJ/mol, or 26% of ωB97M-V's.", "its_parts_kJ_per_mol": {"ωB97M-V electronic energy": 43.6, "spin–orbit shift": 0.0, "PBE0-D3(BJ) zero-point energy": -7.5, "heating to 298 K": -1.0}, "PBE0-D3(BJ)_entropy_at_298_K_J_per_mol_K": 24, "ωB97M-V_Gibbs_energy_at_1_bar_kJ_per_mol": {"298 K": 28, "500 K": 22, "700 K": 16}, "D3(BJ)_dispersion's_part_of_PBE0's_value_kJ_per_mol": 3.8}, "barrier": {"path": "One step, in the reactant's spin, in which one molecule of the co-reactant binds to the centre, and passes a hydrogen to the leaving ligand's donor atom. No other mechanism was searched, and one may be faster. Any complex of the two reactants isn't calculated here. Where a Lewis acid meets a base such as NH3 or H2O, the barrier from their complex can be higher by 100 kJ/mol or more.", "search": "It's the lowest found in 16 tries with the learned potential OrbMol-v2, refined in PBE0-D3(BJ). It was followed downhill to both sides in PBE0-D3(BJ) too.", "check_against_measurements": "This kind of step is unchecked, as the check had no such case. A check on 9 measured activation energies (of β-hydride elimination from alkyls of B, Al and Ga, and of the decay of SiH4, Si2H6 and GeH4) missed its marks, as only 5 gave a saddle in PBE0. With ωB97M-V added for such saddles, 9 of the same cases give one, and ωB97M-V is off by a mean of 10 kJ/mol (6.3%), and most on Si2H6, whose saddle lies under its products. Its changes between like molecules are 83% off, and too few are clear for a verdict.", "from_the_separate_reactants_to_the_saddle_without_tunnelling": {"enthalpy_at_298_K_kJ_per_mol": {"ωB97M-V": 95.3, "PBE0-D3(BJ)": 90.4, "r²SCAN-D4": 83.1, "ωB97M(2)": 99.4, "CCSD(T)": 103.0}, "agreement": "The 5 values agree on its sign. They span 20 kJ/mol, or 21% of ωB97M-V's.", "its_parts_kJ_per_mol": {"ωB97M-V electronic energy": 101.5, "spin–orbit shift": 0.0, "PBE0-D3(BJ) zero-point energy": -0.1, "heating to 298 K": -6.0}, "PBE0-D3(BJ)_entropy_at_298_K_J_per_mol_K": -137, "ωB97M-V_Gibbs_energy_at_1_bar_kJ_per_mol": {"298 K": 136, "500 K": 165, "700 K": 193}, "D3(BJ)_dispersion's_part_of_PBE0's_value_kJ_per_mol": -8.3}, "saddle_in_PBE0-D3(BJ)": {"imaginary_wavenumber_cm⁻¹": 185, "breaking": [{"bond": "O–H", "length_Å": 1.103, "order": 0.49}, {"bond": "Ge–Br", "length_Å": 2.997, "order": 0.23}], "forming": [{"bond": "Br–H", "length_Å": 1.799, "order": 0.38}, {"bond": "Ge–O", "length_Å": 1.894, "order": 0.54}], "moving_hydrogen's_intrinsic_charge_e": 0.33, "centre's_intrinsic_charge_e": 0.92, "atoms_Å": "Ge 0.000 0.000 0.000; Br 1.260 -1.848 -0.282; Br 1.482 1.671 0.599; Br -1.559 0.086 1.641; Br -2.127 -1.369 -1.606; O -0.429 0.834 -1.646; H -1.262 0.172 -1.940; H -0.629 1.777 -1.579"}}, "rates": {"method": "Transition-state theory for this one path, with no tunnelling or recrossing, for a free precursor molecule in 100 Pa of the co-reactant. It's capped where the step or its reverse would outrun the collisions of hard spheres 5 Å across. Where the two bind by over about 90 kJ/mol, most of the precursor can be held as their complex, and reacts more slowly than this. It's the forward rate alone, in the high-pressure limit, so a small molecule at a reactor's pressure can be far slower, and a surface far faster. The rates aren't checked against measurements, and an error of 10 kJ/mol changes one 8-fold at 300 °C. The methods share their entropies, whose error can be tenfold too, and isn't in the spread.", "200 °C": {"log10_of_the_rate_per_s": {"ωB97M-V": -7.8, "PBE0-D3(BJ)": -7.2, "r²SCAN-D4": -6.4, "ωB97M(2)": -8.2, "CCSD(T)": -8.6}, "spread_across_methods_in_powers_of_ten": 2.2, "in_ωB97M-V": {"set_by": "the saddle", "ΔH_kJ_per_mol": 95, "log10_of_the_prefactor_of_exp(−ΔH/RT)_per_s": 2.7}}, "300 °C": {"log10_of_the_rate_per_s": {"ωB97M-V": -5.9, "PBE0-D3(BJ)": -5.4, "r²SCAN-D4": -4.8, "ωB97M(2)": -6.3, "CCSD(T)": -6.6}, "spread_across_methods_in_powers_of_ten": 1.8, "in_ωB97M-V": {"set_by": "the saddle", "ΔH_kJ_per_mol": 95, "log10_of_the_prefactor_of_exp(−ΔH/RT)_per_s": 2.8}}, "400 °C": {"log10_of_the_rate_per_s": {"ωB97M-V": -4.5, "PBE0-D3(BJ)": -4.2, "r²SCAN-D4": -3.6, "ωB97M(2)": -4.9, "CCSD(T)": -5.1}, "spread_across_methods_in_powers_of_ten": 1.5, "in_ωB97M-V": {"set_by": "the saddle", "ΔH_kJ_per_mol": 96, "log10_of_the_prefactor_of_exp(−ΔH/RT)_per_s": 2.9}}}, "species": [{"species": "GeBr4", "name": "germanium tetrabromide", "formula": "Br4Ge", "spin": "singlet", "starts_relaxed": {"by the learned potential": 16, "by DFT, until clearly higher": 3}, "in_PBE0-D3(BJ)": {"bonds_to_the_centre": [{"ligand": "Br", "count": 4, "distances_Å": {"Ge–Br": 2.275}, "bond_order": 0.92, "relaxed_force_constant_N_per_m": 218, "ligand's_intrinsic_charge_e": -0.19}], "angles_degrees": {"Br–Ge–Br": [109, 110]}, "centre's_charge_e": {"intrinsic": 0.75, "Bader": 1.6}, "dipole_moment_D": 0.0, "highest_filled_level_eV": -8.76, "orbital_gap_eV": 5.69, "zero_point_energy_kJ_per_mol": 10.2, "entropy_at_298_K_J_per_mol_K": 389, "strongest_harmonic_infrared_bands_[cm⁻¹,km/mol]": [[109, 5], [332, 168]], "atoms_Å": "Ge 0.000 0.000 0.000; Br 1.658 -1.247 -0.936; Br 0.696 2.158 0.194; Br -0.501 -0.828 2.059; Br -1.852 -0.083 -1.319"}}, {"species": "H2O", "name": "water", "formula": "H2O", "smiles": "O", "spin": "singlet"}, {"species": "GeBr3(OH)", "name": "tribromo(hydroxy)germane", "formula": "HBr3GeO", "spin": "singlet", "starts_relaxed": {"by the learned potential": 24, "by DFT, until clearly higher": 3}, "in_PBE0-D3(BJ)": {"bonds_to_the_centre": [{"ligand": "Br", "count": 2, "distances_Å": {"Ge–Br": 2.281}, "bond_order": 0.9, "relaxed_force_constant_N_per_m": 212, "ligand's_intrinsic_charge_e": -0.22}, {"ligand": "Br", "count": 1, "distances_Å": {"Ge–Br": 2.263}, "bond_order": 0.94, "relaxed_force_constant_N_per_m": 231, "ligand's_intrinsic_charge_e": -0.19}, {"ligand": "OH", "count": 1, "distances_Å": {"Ge–O": 1.748}, "bond_order": 0.81, "relaxed_force_constant_N_per_m": 418, "ligand's_intrinsic_charge_e": -0.38}], "angles_degrees": {"Br–Ge–Br": [109, 111], "Br–Ge–O": [106, 110]}, "centre's_charge_e": {"intrinsic": 1.0, "Bader": 1.85}, "dipole_moment_D": 1.14, "highest_filled_level_eV": -8.67, "orbital_gap_eV": 6.16, "zero_point_energy_kJ_per_mol": 43.5, "entropy_at_298_K_J_per_mol_K": 403, "strongest_harmonic_infrared_bands_[cm⁻¹,km/mol]": [[332, 90], [341, 68], [732, 94], [946, 103], [3876, 104]], "atoms_Å": "Ge 0.000 0.000 0.000; Br 0.054 -2.030 -1.039; Br -2.113 0.361 0.782; Br 1.514 0.085 1.680; O 0.460 1.269 -1.111; H -0.149 1.344 -1.851"}}, {"species": "HBr", "name": "hydrogen bromide", "formula": "HBr", "smiles": "Br", "spin": "singlet"}], "run_times": ["search over shapes, conformers and spins, with the learned potential OrbMol-v2, 4 runs (2 to 6 atoms): 10 to 40 s each on 4 vCPUs (AMD EPYC).", "PBE0-D3(BJ) relaxations and vibrations, in the DFT code, 4 runs (2 to 6 atoms): 6 to 660 s each on 4 vCPUs (AMD EPYC).", "single points in four functionals, with PBE0's charges and bond orders, in the DFT code, 4 runs (2 to 6 atoms): 10 to 122 s each on 4 vCPUs (AMD EPYC).", "CCSD(T) in a triple-zeta basis, and MP2 in a quadruple-zeta one, in the DFT code, 3 runs (5 to 8 atoms): 44 to 184 s each on 16 vCPUs (AMD EPYC).", "CCSD(T) in a triple-zeta basis, and MP2 in a quadruple-zeta one, in the DFT code, 2 runs (2 to 3 atoms): 3 s each on 4 vCPUs (AMD EPYC).", "search for the saddle point, with the learned potential OrbMol-v2 (8 atoms): 93 s on 4 vCPUs (AMD EPYC).", "PBE0-D3(BJ) saddle search and vibrations, in the DFT code (8 atoms): 1,147 s on 8 vCPUs (AMD EPYC).", "single points in four functionals, with PBE0's charges and bond orders, in the DFT code (8 atoms): 116 s on 8 vCPUs (AMD EPYC)."]}